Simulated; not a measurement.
{"formula": "Sr2ZnS3", "space_group": "Pnma", "property": "point defect", "of": {"defect": "Zn on S's site", "site": ["S", "4c", 0.0061, 0.25, 0.4006]}, "method": {"name": "DD-RSH-CAM supercell at one k-point, with the atoms held where r²SCAN left them after a search in PBEsol, and corrected for its size", "program": "VASP 6.6.1, with our DFT code for the band gap and the permittivities, and pydefect 0.10.1 for the correction"}, "notes": ["Only the nearest neighbours are listed, so longer bonds may be left out.", "The remaining notes are on the crystal's structure and ground state.", "The gap in r²SCAN is typically 20 to 30% too narrow, by our tests."], "caution": "Some of these results are doubtful; see the notes after them.", "values": {"host_band_gap_eV": 4.07, "stable_charges": [2, 1, 0, -1, -2, -3], "transition_levels": [{"charges": "+2/+1", "above_valence_band_eV": 2.07, "below_conduction_band_eV": 2.0}, {"charges": "+1/0", "above_valence_band_eV": 2.56, "below_conduction_band_eV": 1.51}, {"charges": "0/-1", "above_valence_band_eV": 3.3, "below_conduction_band_eV": 0.77}, {"charges": "-1/-2", "above_valence_band_eV": 3.5, "below_conduction_band_eV": 0.57}, {"charges": "-2/-3", "above_valence_band_eV": 3.99, "below_conduction_band_eV": 0.07}]}, "structure": {"cell": {"a": 8.481, "b": 4.072, "c": 16.438}, "sites": [["Sr", "4c", 0.0804, 0.25, 0.2149], ["Sr", "4c", 0.2424, 0.25, 0.9579], ["Zn", "4c", 0.128, 0.25, 0.6338], ["S", "4c", 0.0061, 0.25, 0.4006], ["S", "4c", 0.1812, 0.25, 0.7737], ["S", "4c", 0.3737, 0.25, 0.5719]], "relaxed_in": "r²SCAN", "starting_structure": "a calculated one from the Materials Project"}, "ground_state": {"method": "r²SCAN", "program": "our DFT code", "energy_above_hull_meV_per_atom": 36, "magnetic_order": "none"}, "notes_on_the_results": {"notes": ["Charges from +2 to −4 were calculated, in a supercell of 96 atoms whose images lie 11.8 Å apart. There, at one mean-value k-point, away from Γ, VASP relaxed 25 defect structures with PBEsol, and then, with r²SCAN, the best at each charge that the defect held. A relaxation stops, often at its first step in the second functional, once it is predicted to gain under 4 meV more in the first or 8 meV in the second, and that gain is counted. One that runs out of steps may have up to 50 meV left. The size correction (after Kumagai and Oba) uses a static permittivity of 11.5 to 12.2 by axis. Of three sites it is on the one that is lowest at a charge of −4, by 1.42 and 2.01 eV in PBEsol. Its other charges were started only there, and on another site its levels may differ.", "VASP then ran DD-RSH-CAM on seven of the defect's structures and on the perfect cell, with the atoms held. Those are the states that were stable in r²SCAN or might become so, and the hybrid hasn't tested any other charge. The valence-band top is the perfect cell's highest level, moved by r²SCAN's step from its k-point to the true top, and the gap of 4.1 eV is DD-RSH-CAM's by our DFT code. DD-RSH-CAM's share of exact exchange falls from 100% at short range to 21% at long range, which is the inverse of the crystal's electronic permittivity, and is half way between at 0.4 Å.", "As the Fermi level rises through the gap, the defect's charge goes from +2 to +1, then 0, then −1, then −2, then −3. (+2/+1) lies 2.07 eV above the valence-band top and 2.00 eV below the conduction-band bottom. (+1/0) lies 2.56 eV above the valence-band top and 1.51 eV below the conduction-band bottom. (0/−1) lies 3.30 eV above the valence-band top and 0.77 eV below the conduction-band bottom. (−1/−2) lies 3.50 eV above the valence-band top and 0.57 eV below the conduction-band bottom. (−2/−3) lies 3.99 eV above the valence-band top and 0.07 eV below the conduction-band bottom.", "Counting from the valence-band top, the study from r²SCAN's energies, in HSE06's gap of 3.4 eV, has (+2/+1) at 1.45 eV; (+1/0) at 1.98 eV; (0/−1) at 2.80 eV; (−1/−2) at 2.89 eV. That puts (+2/+1) 1.93 eV, (+1/0) 1.40 eV, (0/−1) 0.58 eV and (−1/−2) 0.49 eV below HSE06's conduction-band bottom.", "At a charge of −3, with one unpaired electron and 36% of the atoms' spin on one Zn, it has 3 Zn at 2.37 to 2.44 Å and 4 Sr at 3.03 to 3.19 Å, where S had 2 Zn at 2.40 Å and 4 Sr at 3.09 to 3.23 Å, and one Zn atom has moved 1.3 Å towards the defect's site. At a charge of −2, it has 3 Zn at 2.37 to 2.49 Å and 4 Sr at 3.13 to 3.26 Å, where S had 2 Zn at 2.40 Å and 4 Sr at 3.09 to 3.23 Å, and one Zn atom has moved 1.3 Å towards the defect's site. At a charge of −1, with one unpaired electron and 38% of the atoms' spin on one Zn, it has 2 Zn at 2.38 Å and 4 Sr at 3.09 to 3.32 Å, where S had 2 Zn at 2.40 Å and 4 Sr at 3.09 to 3.23 Å. At a charge of 0, it has 2 Zn at 2.37 Å and 4 Sr at 3.23 to 3.36 Å, where S had 2 Zn at 2.40 Å and 4 Sr at 3.09 to 3.23 Å. At a charge of +1, with one unpaired electron and 61% of the atoms' spin on three Zn, it has 2 Zn at 2.48 Å and 4 Sr at 3.32 to 3.39 Å, where S had 2 Zn at 2.40 Å and 4 Sr at 3.09 to 3.23 Å.", "At a charge of −1, DD-RSH-CAM leaves a force of 1.1 eV/Å, net of any in the perfect cell, on an atom, so that state might gain up to some tenths of an eV by relaxing.", "That near the conduction-band bottom, and at so high a charge, (−2/−3) may not lie in the gap at all, given the error of the correction for the cell's size.", "The charge −1 is stable by only 0.10 eV, which is within this method's error, so it may not be stable at all."], "on_the_method": {"known_error": "This sort of defect wasn't checked systematically, but donors' levels deeper than 0.1 eV were 0.4 eV from measured ones on average, and anion vacancies' 0.2 eV."}}, "run_times": {"this_property": ["Our DFT code, r²SCAN DFPT permittivity and Born charges with their ground state (24 atoms, 30 k-points, further k-points of its own for the field's response): 67 s on 16 vCPUs (AMD EPYC).", "Our DFT code, RPA@r²SCAN dielectric matrix at one q-point with its ground state (24 atoms, 2 k-points, 2,368 empty bands, 100 eV screening cutoff): 2.5 min on 16 vCPUs (AMD EPYC).", "Our DFT code, DD-RSH-CAM single point (24 atoms, 24 k-points): 1.7 min on 32 vCPUs (AMD EPYC).", "Our DFT code, r²SCAN single point (24 atoms, 16 k-points): 11 s on 4 vCPUs (AMD EPYC 9R45).", "Our DFT code, HSE06 single point (24 atoms, 24 k-points): 1.8 min on 32 vCPUs (AMD EPYC).", "Our DFT code, r²SCAN single point with band energies (24 atoms, 32 k-points, bands at 4 k-points): 33 s on 4 vCPUs (AMD EPYC).", "Our DFT code, r²SCAN DFPT Γ-point phonons, permittivity and Born charges with their ground state (24 atoms, 30 k-points, further k-points of its own for the field's response): 2.3 min on 16 vCPUs (AMD EPYC).", "pydefect, finite-size charge corrections, 33 runs: 2 to 4 s each on 4 vCPUs, summing to 79 s.", "Its runs, timed or not, include those on the perfect crystal, and the semilocal search for the defect's structures."]}}